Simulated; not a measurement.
{"formula": "SrWO4", "space_group": "I4_1/a", "property": "point defect", "of": {"defect": "W vacancy"}, "method": {"name": "HSE06 supercell at one k-point, with the atoms held where r²SCAN left them after a search in PBEsol, and corrected for its size", "program": "VASP 6.6.1, with our DFT code for the band gap and the permittivities, and pydefect 0.10.1 for the correction", "known_error": "This sort of defect wasn't checked systematically, but donors' levels deeper than 0.1 eV were 0.3 eV from measured ones on average, and anion vacancies' 0.5 eV."}, "notes": ["Charges from +2 to −6 were calculated, in a supercell of 60 atoms whose images lie 10.5 Å apart. There, at one mean-value k-point, away from Γ, VASP relaxed 62 defect structures with PBEsol, and then, with r²SCAN, the best at each charge that the defect held. A relaxation stops, often at its first step in the second functional, once it is predicted to gain under 4 meV more in the first or 8 meV in the second, and that gain is counted. One that runs out of steps may have up to 50 meV left. The size correction (after Kumagai and Oba) uses a static permittivity of 7.6 to 9.2 by axis.", "The remaining notes are on the crystal's structure and ground state.", "In a wide-gap oxide of Ti, V, Nb, Ta, Mo or W, the gap in r²SCAN is typically 0 to 15% below the measured edge of absorption, by our tests."], "caution": "Some of these results are doubtful; see the notes after them.", "values": {"stable_charges": null, "transition_levels": null}, "structure": {"origin_choice": 2, "cell": {"a": 5.431, "c": 11.93}, "sites": [["Sr", "4a", 0, 0.25, 0.125], ["W", "4b", 0, 0.25, 0.625], ["O", "16f", 0.1411, 0.015, 0.7076]], "relaxed_in": "r²SCAN", "starting_structure": "a calculated one from the Materials Project"}, "ground_state": {"method": "r²SCAN", "program": "our DFT code", "energy_above_hull_meV_per_atom": 0, "magnetic_order": "none"}, "notes_on_the_results": {"notes": ["VASP then ran HSE06 on ten of the defect's structures and on the perfect cell, with the atoms held. Those are the states that were stable in r²SCAN or might become so, and the hybrid hasn't tested any other charge. The valence-band top is the perfect cell's highest level, moved by r²SCAN's step from its k-point to the true top, and the gap of 6.0 eV is HSE06's by our DFT code. These values leave out spin–orbit coupling, which narrows the ground state's gap by 0.05 eV.", "Its levels in HSE06 aren't settled, since not every run finished soundly.", "Counting from the valence-band top, the study from r²SCAN's energies, in the same gap, has (+2/+1) at 1.37 eV; (+1/−1) at 2.95 eV; (−1/−3) at 3.60 eV; (−3/−6) at 4.10 eV. Not all of that study's levels are settled.", "These further numbers aren't settled. By HSE06's own states, at +2, +1, 0, −1, −2, −3, −4, −5 and −6, (+2/+1) lies 1.61 eV above the valence-band top, (+1/−1) lies 2.89 eV above the valence-band top, (−1/−3) lies 2.36 eV below the conduction-band bottom, the metastable (−5/−6) lies 2.07 eV below the conduction-band bottom and (−3/−6) lies 1.84 eV below the conduction-band bottom."]}, "run_times": {"this_property": ["Our DFT code, r²SCAN single point (12 atoms, 75 k-points): 7 s on 4 vCPUs (AMD EPYC).", "Our DFT code, HSE06 single point with band energies (12 atoms, 32 k-points, bands at 1 k-point): 32 s on 16 vCPUs (AMD EPYC).", "Our DFT code, r²SCAN single point with band energies (12 atoms, 128 k-points, bands at 4 k-points): 10 s on 4 vCPUs (AMD EPYC).", "Our DFT code, r²SCAN DFPT Γ-point phonons, permittivity and Born charges with their ground state (12 atoms, 75 k-points, further k-points of its own for the field's response): 18 s on 16 vCPUs (Intel Xeon).", "pydefect, finite-size charge corrections, 80 runs: 2 to 4 s each on 4 vCPUs, summing to 3.3 min.", "Its runs, timed or not, include those on the perfect crystal, and the semilocal search for the defect's structures."]}}